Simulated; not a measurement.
{"formula": "Ca2Cu5Si3", "space_group": "Ibam", "property": "electric field gradients and quadrupole couplings", "method": {"name": "r²SCAN", "program": "dft", "known_error": "In our tests on 74 crystals, 83 quadrupole couplings of various elements lay typically 10% from the measured ones, and within 25% four times in five, though small ones can be far off."}, "notes": ["The gradients are for atoms at rest. Vzz is the tensor's principal value of largest size. A coupling is the size of eQVzz/h, for the isotope's tabulated quadrupole moment Q (Stone, IAEA, INDC(NDS)-0833, 2021). A site's number counts its element's sites in the structure's order."], "caution": "Some of these results are doubtful; see the notes after them.", "values": {"sites": {"Ca": {"Vzz_1e21_V_per_m2": 1.08, "asymmetry": 0.41, "isotope": "43Ca", "quadrupole_coupling_size_MHz": 1.07, "highest_NQR_line_MHz": 0.225}, "Cu1": {"Vzz_1e21_V_per_m2": 0.27, "asymmetry": 0.95, "Vzz_axis": "along b", "isotope": "63Cu", "quadrupole_coupling_size_MHz": 1.44, "highest_NQR_line_MHz": 0.821}, "Cu2": {"Vzz_1e21_V_per_m2": 1.8, "asymmetry": 0.57, "Vzz_axis": "at 75° to its shortest bond (to Si)", "isotope": "63Cu", "quadrupole_coupling_size_MHz": 9.56, "highest_NQR_line_MHz": 5.03}, "Cu3": {"Vzz_1e21_V_per_m2": 2.05, "asymmetry": 0.49, "Vzz_axis": "at 78° to its shortest bond (to Si)", "isotope": "63Cu", "quadrupole_coupling_size_MHz": 10.9, "highest_NQR_line_MHz": 5.68}, "Si1": {"Vzz_1e21_V_per_m2": -3.17, "asymmetry": 0.88}, "Si2": {"Vzz_1e21_V_per_m2": -0.58, "asymmetry": 0.63}}}, "structure": {"cell": {"a": 9.879, "b": 11.267, "c": 5.755}, "sites": [["Ca", "8j", 0.2439, 0.1253, 0], ["Cu", "4a", 0, 0, 0.25], ["Cu", "8g", 0, 0.2539, 0.25], ["Cu", "8j", 0.1383, 0.385, 0], ["Si", "4b", 0.5, 0, 0.25], ["Si", "8j", 0.1254, 0.8703, 0]], "relaxed_in": "r²SCAN", "starting_structure": "a calculated one from the Alexandria database"}, "ground_state": {"method": "r²SCAN", "program": "dft", "energy_above_hull_meV_per_atom": 45, "magnetic_order": "none"}, "notes_on_the_results": {"notes": ["At Cu1, a coarser mesh of k-points changes the gradient by 20%.", "By Löwdin's projections, Cu1's d orbitals hold 9.68 electrons, and dxy + dx²−y² − (dxz + dyz)/2 − dz² is 0.00, with z along the axis of Vzz; Cu2's d orbitals hold 9.72 electrons, and dxy + dx²−y² − (dxz + dyz)/2 − dz² is −0.04, with z along the axis of Vzz; Cu3's d orbitals hold 9.71 electrons, and dxy + dx²−y² − (dxz + dyz)/2 − dz² is −0.04, with z along the axis of Vzz. These counts move charge from anions to cations, so they compare only between sites with like neighbours, and to about 0.03 electron. A positive imbalance makes Vzz more positive, but uneven p orbitals, which aren't counted, often outweigh it.", "At Ca, Si1 and Si2, a coarser mesh of k-points may change the gradient by up to a quarter, or by 0.04 × 10²¹ V/m² where it is small.", "Where the asymmetry is near 1, Vzz's sign and axis say little."]}, "run_times": {"this_property": ["r²SCAN single point with electric field gradients, 2 runs (20 atoms): 20 s (288 k-points) and 30 s (576 k-points) on 16 vCPUs (AMD EPYC).", "r²SCAN single point (20 atoms, 288 k-points): 32 s on 16 vCPUs (AMD EPYC).", "Together these used 22 vCPU-minutes."]}}